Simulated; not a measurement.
{"formula": "Rb3Cu2PdF9", "space_group": "C2", "property": "orbital make-up of the electronic states", "method": {"name": "r²SCAN+U (U = 3 eV on Cu), with Löwdin's projections of the states", "program": "our DFT code", "known_error": "In our tests on eleven compounds of Cr to Ni, VASP's U, which acts on other orbitals than our DFT code's, gave the d states 1 to 9 points more of the valence edge, in one made the lowest empty state another band's, and moved the d states' centre up by up to 0.4 eV and the anion's p down by up to 0.6 in the five where those were compared, while another choice of orbitals often changes a share by 10 to 60% of itself."}, "notes": ["Our DFT code projects the states on free atoms' orbitals, made orthogonal by Löwdin's method, and our own script averages over energy, so counts and shares are approximate.", "A shell's centre is the mean energy of the middle 80% of its filled states, over all its element's atoms, and its marks are the means around their 10% and 90% points. Its count includes its share of the bonds, so a formally empty shell has one too.", "What a shell has below the lowest energy that is counted, as in the 2s bands of N, O and F, is left out, so its count can be short.", "Energies are from the valence-band top, and states are counted down to −12 eV, or −17 for Rb 4p. A shell may have gaps between its marks, so its centre is a mean and needn't be a level. Weight in a distant band can pull a mark far out, and the centre too.", "The U lowers the filled states of the shell that it acts on and raises the empty ones, so these figures depend on its size.", "The shares of the highest filled and the lowest empty state are means over any states that are degenerate with them. Those within 0.3 eV can differ, since a flatter band nearby can outweigh that state.", "The rest of the states lies in shells that aren't named, such as most elements' outer s, or in no orbital, as between the atoms. Most metals' empty p shells aren't projected on, so their neighbours' counts and shares take in part of that weight.", "These states are calculated without spin–orbit coupling, which would split Rb 4p.", "The remaining notes are on the crystal's structure and ground state.", "r²SCAN+U can choose the wrong magnetic order, or give one to a crystal that really has none.", "Where Cu is beyond divalent, the gap and the moments can be false: r²SCAN with a U gave both to LaCuO₃, whose films are paramagnetic metals (Wang et al., arXiv:2504.07369, 2025).", "With a U, an order of the d orbitals can distort a crystal far more than it really does."], "caution": "The crystal's structure or ground state is in some doubt; see the notes after the results.", "structure": {"cell": {"a": 10.118, "b": 5.964, "c": 7.246, "beta": 91.5}, "sites": [["Rb", "2a", 0, 0, 0], ["Rb", "4c", 0.1676, 0.512, 0.6674], ["Cu", "4c", 0.1638, 0.5048, 0.1619], ["Pd", "2b", 0, 0.022, 0.5], ["F", "2a", 0, 0.4924, 0], ["F", "4c", 0.0809, 0.7686, 0.3319], ["F", "4c", 0.0883, 0.2815, 0.3197], ["F", "4c", 0.1764, 0.0123, 0.6758], ["F", "4c", 0.2409, 0.722, 0.0077]], "relaxed_in": "r²SCAN+U (U = 3 eV on Cu)", "starting_structure": "a calculated one from the Alexandria database"}, "values": {"filled_shells": {"Rb 4p": {"electrons_per_atom": 6.0, "centre_eV": -8.73, "lower_mark_eV": -8.9, "upper_mark_eV": -8.1}, "Cu 3d": {"electrons_per_atom": 9.1, "centre_eV": -3.62, "lower_mark_eV": -5.8, "upper_mark_eV": -1.8}, "Pd 4d": {"electrons_per_atom": 8.3, "centre_eV": -1.91, "lower_mark_eV": -5.1, "upper_mark_eV": -0.6}, "F 2p": {"electrons_per_atom": 5.7, "centre_eV": -3.52, "lower_mark_eV": -5.6, "upper_mark_eV": -2.0}}, "shares_within_0.3_eV_of_the_valence_band_top_percent": {"F 2p": 41, "Pd 4d": 38, "Cu 3d": 18, "the rest": 3}, "shares_within_0.3_eV_of_the_conduction_band_bottom_percent": {"Cu 3d": 46, "Pd 4d": 32, "F 2p": 17, "the rest": 5}, "shares_of_the_highest_filled_state_percent": {"F 2p": 43, "Pd 4d": 37, "Cu 3d": 17, "the rest": 3}, "shares_of_the_lowest_empty_state_percent": {"Cu 3d": 47, "Pd 4d": 32, "F 2p": 13, "the rest": 8}}, "ground_state": {"method": "r²SCAN+U", "program": "our DFT code", "energy_above_hull_meV_per_atom": 15, "magnetic_order": "antiferromagnetic"}, "notes_on_the_results": {"notes": ["The highest energy at which Rb 4p holds most of the states is −8.46 eV, and the next band begins 1.55 eV above that.", "The remaining notes are on the crystal's structure and ground state.", "The crystal's relaxation began in space group P-3m1 with 15 atoms in the primitive cell, and didn't keep that symmetry.", "The electrons with a U may settle in several states, and this is the lowest that a search found in this cell.", "The crystal has moments on Pd, which has no U, and in our tests on such compounds the gap in r²SCAN+U was typically a third of HSE06's."]}, "run_times": {"this_property": ["Our DFT code, r²SCAN+U single point with density of states (30 atoms, 75 k-points, 484-point k-mesh for the density of states, spin-polarised): 4.8 min on 16 vCPUs (Intel Xeon)."]}}